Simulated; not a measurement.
{"formula": "Tl(HF)2(AsF6)F2", "space_group": "P2_1/c", "property": "orbital make-up of the electronic states", "method": {"name": "r²SCAN+rVV10, with Löwdin's projections of the states", "program": "our DFT code", "known_error": "In our tests on 61 crystals, our DFT code and VASP agreed within 0.05 eV on a centre and 1 point on a share nine times in ten, but another choice of orbitals often changes a share by 10 to 60% of itself, and typically moves a centre by 0.1 eV, or by 0.3 for an early metal's d and 0.7 for a metal's p."}, "notes": ["Our DFT code projects the states on free atoms' orbitals, made orthogonal by Löwdin's method, and our own script averages over energy, so counts and shares are approximate.", "A shell's centre is the mean energy of the middle 80% of its filled states, over all its element's atoms, and its marks are the means around their 10% and 90% points. Its count includes its share of the bonds, so a formally empty shell has one too.", "What a shell has below the lowest energy that is counted, as in the 2s bands of N, O and F, is left out, so its count can be short.", "Energies are from the valence-band top, and states are counted down to −12 eV, or −17 for Tl 6s and As 4s. A shell may have gaps between its marks, so its centre is a mean and needn't be a level. Weight in a distant band can pull a mark far out, and the centre too.", "The shares of the highest filled and the lowest empty state are means over any states that are degenerate with them. Those within 0.3 eV can differ, since a flatter band nearby can outweigh that state.", "The rest of the states lies in shells that aren't named, such as most elements' outer s, or in no orbital, as between the atoms.", "These states are calculated without spin–orbit coupling, which would split Tl 6p.", "The remaining notes are on the crystal's structure and ground state.", "The gap of a halide in r²SCAN+rVV10 is typically 25 to 35% too narrow, by our tests."], "structure": {"cell": {"a": 5.613, "b": 5.45, "c": 21.682, "beta": 94.58}, "sites": [["Tl", "4e", 0.2429, 0.1313, 0.224], ["As", "4e", 0.4949, 0.7207, 0.1], ["H", "4e", -0.0071, 0.2207, 0.1012], ["H", "4e", 0.0945, 0.7822, 0.4891], ["F", "4e", 0.0342, 0.6569, 0.3573], ["F", "4e", 0.0298, 0.1853, 0.5427], ["F", "4e", 0.0695, 0.036, 0.7463], ["F", "4e", 0.2581, 0.699, 0.5463], ["F", "4e", 0.2906, 0.5817, 0.1449], ["F", "4e", 0.2775, 0.1661, 0.3413], ["F", "4e", 0.3098, 0.1231, 0.9419], ["F", "4e", 0.4358, 0.4948, 0.6389], ["F", "4e", 0.4231, 0.6908, 0.7615], ["F", "4e", 0.4521, 0.5511, 0.9355]], "relaxed_in": "r²SCAN+rVV10", "starting_structure": "a measured one from the Crystallography Open Database"}, "values": {"filled_shells": {"Tl 6s": {"electrons_per_atom": 0.6, "centre_eV": -4.88, "lower_mark_eV": -6.8, "upper_mark_eV": -2.9}, "Tl 6p": {"electrons_per_atom": 0.5, "centre_eV": -3.0, "lower_mark_eV": -5.9, "upper_mark_eV": -1.5}, "As 4s": {"electrons_per_atom": 0.6, "centre_eV": -8.78, "lower_mark_eV": -9.1, "upper_mark_eV": -8.0}, "As 4p": {"electrons_per_atom": 0.9, "centre_eV": -4.85, "lower_mark_eV": -5.6, "upper_mark_eV": -3.7}, "H 1s": {"electrons_per_atom": 0.3, "centre_eV": -6.01, "lower_mark_eV": -7.2, "upper_mark_eV": -4.1}, "F 2p": {"electrons_per_atom": 5.5, "centre_eV": -2.01, "lower_mark_eV": -5.4, "upper_mark_eV": -0.6}}, "shares_within_0.3_eV_of_the_valence_band_top_percent": {"F 2p": 87, "the rest": 13}, "shares_within_0.3_eV_of_the_conduction_band_bottom_percent": {"Tl 6s": 63, "F 2p": 23, "As 4s": 2, "Tl 6p": 1, "H 1s": 1, "the rest": 10}, "shares_of_the_highest_filled_state_percent": {"F 2p": 84, "the rest": 16}, "shares_of_the_lowest_empty_state_percent": {"Tl 6s": 64, "F 2p": 22, "As 4s": 2, "H 1s": 1, "the rest": 10}}, "ground_state": {"method": "r²SCAN+rVV10", "program": "our DFT code", "energy_above_hull_meV_per_atom": 0, "magnetic_order": "none"}, "notes_on_the_results": {"notes": ["The remaining notes are on the crystal's structure and ground state.", "Its volume ends 6% smaller than in the measured structure from which it began. The calculation leaves out thermal and zero-point expansion."]}, "run_times": {"this_property": ["Our DFT code, r²SCAN+rVV10 single point with density of states (56 atoms, 75 k-points, 300-point k-mesh for the density of states): 2.8 min on 16 vCPUs (AMD EPYC)."]}}